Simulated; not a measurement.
{"series": "A free film of β (C2/m) Ga2O3 with (-201) faces, 6 layers of cations thick, in a 2×1 cell, at its crystal's own lattice, with n × (O replaced by 2 F) on each face of the cell", "what_changes": "the number n", "about": "These values are gathered from the members' own records, and the series may have further members that aren't given here. A pair of members is compared in the methods that have both. The methods disagree on it if two put it in opposite orders, each by more than any stated margin, and it's otherwise too close to tell if one is within that margin. Signs are counted likewise. A percentage is null where the mean size is within the margin. Agreement between methods doesn't show that they're right.", "quantities": [{"quantity": "the mean surface energy of its two faces, against free HF and H2O at 0 K, in J/m²", "methods_and_checks": ["Single points, in VASP unless another code is named, on r²SCAN+rVV10 structures that the learned potential PET-MAD searched, at 0 K with static nuclei. One-shot HSE06 is HSE06's energy and levels on r²SCAN+rVV10's orbitals, without self-consistency. It hasn't been checked against measurements. A search with twice the effort, from another seed, found a lower form, by over 0.02 J/m², in 3 of 34 films with an ending or moved ions that keep their phase. The largest gain was 0.09 J/m², or 8% of their mean surface energy. The records give the forms so found, but a film with no such start may have missed as much."], "members": [{"member": "n = 1", "r²SCAN+rVV10": 0.608, "r²SCAN": 0.402, "PBEsol": 0.355, "LDA": 0.465, "one-shot HSE06": 0.308}, {"member": "n = 2", "r²SCAN+rVV10": -0.096, "r²SCAN": -0.271, "PBEsol": -0.182, "LDA": -0.167, "one-shot HSE06": -0.24}], "agreement": {"margin": 0.02, "all methods": {"on_each_member's_sign": {"agree": 2, "disagree": 0}, "on_each_pair's_order": {"agree": 1, "disagree": 0}}, "r²SCAN against r²SCAN+rVV10": {"on_each_member's_sign": {"agree": 2, "disagree": 0}, "on_each_pair's_order": {"agree": 1, "disagree": 0}, "mean_difference": -0.191, "mean_absolute_difference_as_percent_of_the_mean_size": 54.1, "mean_absolute_difference_in_changes_between_members_as_percent_of_their_mean_size": 4.4}, "PBEsol against r²SCAN+rVV10": {"on_each_member's_sign": {"agree": 2, "disagree": 0}, "on_each_pair's_order": {"agree": 1, "disagree": 0}, "mean_difference": -0.169, "mean_absolute_difference_as_percent_of_the_mean_size": 48.2, "mean_absolute_difference_in_changes_between_members_as_percent_of_their_mean_size": 23.7}, "LDA against r²SCAN+rVV10": {"on_each_member's_sign": {"agree": 2, "disagree": 0}, "on_each_pair's_order": {"agree": 1, "disagree": 0}, "mean_difference": -0.107, "mean_absolute_difference_as_percent_of_the_mean_size": 30.4, "mean_absolute_difference_in_changes_between_members_as_percent_of_their_mean_size": 10.2}, "one-shot HSE06 against r²SCAN+rVV10": {"on_each_member's_sign": {"agree": 2, "disagree": 0}, "on_each_pair's_order": {"agree": 1, "disagree": 0}, "mean_difference": -0.222, "mean_absolute_difference_as_percent_of_the_mean_size": 63.1, "mean_absolute_difference_in_changes_between_members_as_percent_of_their_mean_size": 22.2}}}, {"quantity": "the film's energy over the compound's usual crystal, against free HF and H2O at 0 K, in meV per cation", "methods_and_checks": ["Single points, in VASP unless another code is named, on r²SCAN+rVV10 structures that the learned potential PET-MAD searched, at 0 K with static nuclei. One-shot HSE06 is HSE06's energy and levels on r²SCAN+rVV10's orbitals, without self-consistency. It hasn't been checked against measurements. A search with twice the effort, from another seed, found a lower form, by over 0.02 J/m², in 3 of 34 films with an ending or moved ions that keep their phase. The largest gain was 0.09 J/m², or 8% of their mean surface energy. The records give the forms so found, but a film with no such start may have missed as much."], "members": [{"member": "n = 1", "r²SCAN+rVV10": 141.9, "r²SCAN": 93.9, "PBEsol": 82.9, "LDA": 108.4, "one-shot HSE06": 71.8}, {"member": "n = 2", "r²SCAN+rVV10": -22.4, "r²SCAN": -63.3, "PBEsol": -42.5, "LDA": -38.9, "one-shot HSE06": -55.9}], "agreement": {"margin": 3.0, "all methods": {"on_each_member's_sign": {"agree": 2, "disagree": 0}, "on_each_pair's_order": {"agree": 1, "disagree": 0}}, "r²SCAN against r²SCAN+rVV10": {"on_each_member's_sign": {"agree": 2, "disagree": 0}, "on_each_pair's_order": {"agree": 1, "disagree": 0}, "mean_difference": -44.5, "mean_absolute_difference_as_percent_of_the_mean_size": 54.1, "mean_absolute_difference_in_changes_between_members_as_percent_of_their_mean_size": 4.3}, "PBEsol against r²SCAN+rVV10": {"on_each_member's_sign": {"agree": 2, "disagree": 0}, "on_each_pair's_order": {"agree": 1, "disagree": 0}, "mean_difference": -39.5, "mean_absolute_difference_as_percent_of_the_mean_size": 48.1, "mean_absolute_difference_in_changes_between_members_as_percent_of_their_mean_size": 23.7}, "LDA against r²SCAN+rVV10": {"on_each_member's_sign": {"agree": 2, "disagree": 0}, "on_each_pair's_order": {"agree": 1, "disagree": 0}, "mean_difference": -25.0, "mean_absolute_difference_as_percent_of_the_mean_size": 30.4, "mean_absolute_difference_in_changes_between_members_as_percent_of_their_mean_size": 10.3}, "one-shot HSE06 against r²SCAN+rVV10": {"on_each_member's_sign": {"agree": 2, "disagree": 0}, "on_each_pair's_order": {"agree": 1, "disagree": 0}, "mean_difference": -51.8, "mean_absolute_difference_as_percent_of_the_mean_size": 63.1, "mean_absolute_difference_in_changes_between_members_as_percent_of_their_mean_size": 22.3}}}, {"quantity": "the film's gap, in eV", "methods_and_checks": ["Single points, in VASP unless another code is named, on r²SCAN+rVV10 structures that the learned potential PET-MAD searched, at 0 K with static nuclei. One-shot HSE06 is HSE06's energy and levels on r²SCAN+rVV10's orbitals, without self-consistency. The crystals' ionisation energies in HSE06, one-shot or self-consistent, against 9 from photoemission on oxides and GaN: 7% off on average (our mark is 10%), and 3 are too large in size; the changes between them are 71% off (mark 50%), and 24 of 27 go the right way. This missed our marks. A search with twice the effort, from another seed, found a lower form, by over 0.02 J/m², in 3 of 34 films with an ending or moved ions that keep their phase. The largest gain was 0.09 J/m², or 8% of their mean surface energy. The records give the forms so found, but a film with no such start may have missed as much. One-shot gaps are wider than self-consistent ones by 10% in TiO2, 32% in CeO2, and within 5% of them in our other compounds that had both."], "members": [{"member": "n = 1", "r²SCAN+rVV10": 3.0, "one-shot HSE06": 4.17}, {"member": "n = 2", "r²SCAN+rVV10": 3.24, "one-shot HSE06": 4.41}], "agreement": {"margin": 0.05, "one-shot HSE06 against r²SCAN+rVV10": {"on_each_member's_sign": {"agree": 2, "disagree": 0}, "on_each_pair's_order": {"agree": 1, "disagree": 0}, "mean_difference": 1.17, "mean_absolute_difference_as_percent_of_the_mean_size": 37.5, "mean_absolute_difference_in_changes_between_members_as_percent_of_their_mean_size": 0.0}}}, {"quantity": "the crystal's ionisation energy through the film's faces, as their mean, in eV", "methods_and_checks": ["Single points, in VASP unless another code is named, on r²SCAN+rVV10 structures that the learned potential PET-MAD searched, at 0 K with static nuclei. One-shot HSE06 is HSE06's energy and levels on r²SCAN+rVV10's orbitals, without self-consistency. The crystals' ionisation energies in HSE06, one-shot or self-consistent, against 9 from photoemission on oxides and GaN: 7% off on average (our mark is 10%), and 3 are too large in size; the changes between them are 71% off (mark 50%), and 24 of 27 go the right way. This missed our marks. A search with twice the effort, from another seed, found a lower form, by over 0.02 J/m², in 3 of 34 films with an ending or moved ions that keep their phase. The largest gain was 0.09 J/m², or 8% of their mean surface energy. The records give the forms so found, but a film with no such start may have missed as much. One-shot gaps are wider than self-consistent ones by 10% in TiO2, 32% in CeO2, and within 5% of them in our other compounds that had both."], "members": [{"member": "n = 1", "r²SCAN+rVV10": 9.56, "one-shot HSE06": 10.41}, {"member": "n = 2", "r²SCAN+rVV10": 8.52, "one-shot HSE06": 9.36}], "agreement": {"margin": 0.05, "one-shot HSE06 against r²SCAN+rVV10": {"on_each_member's_sign": {"agree": 2, "disagree": 0}, "on_each_pair's_order": {"agree": 1, "disagree": 0}, "mean_difference": 0.845, "mean_absolute_difference_as_percent_of_the_mean_size": 9.3, "mean_absolute_difference_in_changes_between_members_as_percent_of_their_mean_size": 1.0}}}, {"quantity": "the energy of the change from the bare film, against free HF and H2O at 0 K, in eV for each (O replaced by 2 F)", "methods_and_checks": ["Single points, in VASP unless another code is named, on r²SCAN+rVV10 structures that the learned potential PET-MAD searched, at 0 K with static nuclei. One-shot HSE06 is HSE06's energy and levels on r²SCAN+rVV10's orbitals, without self-consistency. It hasn't been checked against measurements. A search with twice the effort, from another seed, found a lower form, by over 0.02 J/m², in 3 of 34 films with an ending or moved ions that keep their phase. The largest gain was 0.09 J/m², or 8% of their mean surface energy. The records give the forms so found, but a film with no such start may have missed as much."], "members": [{"member": "n = 1", "r²SCAN+rVV10": -1.911, "r²SCAN": -1.896, "PBEsol": -1.565, "LDA": -1.708, "one-shot HSE06": -1.786}, {"member": "n = 2", "r²SCAN+rVV10": -1.941, "r²SCAN": -1.891, "PBEsol": -1.535, "LDA": -1.738, "one-shot HSE06": -1.66}], "agreement": {"margin": 0.03, "all methods": {"on_each_member's_sign": {"agree": 2, "disagree": 0}, "on_each_pair's_order": {"agree": 0, "disagree": 0, "too_close_to_tell": 1}}, "r²SCAN against r²SCAN+rVV10": {"on_each_member's_sign": {"agree": 2, "disagree": 0}, "on_each_pair's_order": {"agree": 0, "disagree": 0, "too_close_to_tell": 1}, "mean_difference": 0.0325, "mean_absolute_difference_as_percent_of_the_mean_size": 1.7, "mean_absolute_difference_in_changes_between_members_as_percent_of_their_mean_size": 116.7}, "PBEsol against r²SCAN+rVV10": {"on_each_member's_sign": {"agree": 2, "disagree": 0}, "on_each_pair's_order": {"agree": 0, "disagree": 0, "too_close_to_tell": 1}, "mean_difference": 0.376, "mean_absolute_difference_as_percent_of_the_mean_size": 19.5, "mean_absolute_difference_in_changes_between_members_as_percent_of_their_mean_size": 200.0}, "LDA against r²SCAN+rVV10": {"on_each_member's_sign": {"agree": 2, "disagree": 0}, "on_each_pair's_order": {"agree": 0, "disagree": 0, "too_close_to_tell": 1}, "mean_difference": 0.203, "mean_absolute_difference_as_percent_of_the_mean_size": 10.5, "mean_absolute_difference_in_changes_between_members_as_percent_of_their_mean_size": 0.0}, "one-shot HSE06 against r²SCAN+rVV10": {"on_each_member's_sign": {"agree": 2, "disagree": 0}, "on_each_pair's_order": {"agree": 0, "disagree": 0, "too_close_to_tell": 1}, "mean_difference": 0.203, "mean_absolute_difference_as_percent_of_the_mean_size": 10.5, "mean_absolute_difference_in_changes_between_members_as_percent_of_their_mean_size": 520.0}}}, {"quantity": "the mean surface stress, in N/m", "methods_and_checks": ["Single points, in VASP unless another code is named, on r²SCAN+rVV10 structures that the learned potential PET-MAD searched, at 0 K with static nuclei. One-shot HSE06 is HSE06's energy and levels on r²SCAN+rVV10's orbitals, without self-consistency. It hasn't been checked against measurements. A search with twice the effort, from another seed, found a lower form, by over 0.02 J/m², in 3 of 34 films with an ending or moved ions that keep their phase. The largest gain was 0.09 J/m², or 8% of their mean surface energy. The records give the forms so found, but a film with no such start may have missed as much."], "members": [{"member": "n = 1", "r²SCAN+rVV10": -0.77}, {"member": "n = 2", "r²SCAN+rVV10": 2.3}]}]}